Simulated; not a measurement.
{"formula": "ZrPd9Cu2", "space_group": "P4/mmm", "property": "optical response and colour of a metal", "method": {"name": "r²SCAN", "program": "dft", "known_error": "In our tests on 21 metals, its reflectance near 633 nm missed the measured one by 4 percentage points in the median, but by 19 to 28 in copper, TiN and AuAl₂, and in an earlier test by 38 in VN."}, "notes": ["The spectrum is that of independent particles, without local fields or spin–orbit coupling. The free electrons' damping isn't calculated, but taken as 0.1 eV. The transitions between bands are smeared by 0.1 eV, and their lifetimes, which would smooth peaks and dips, are left out.", "A reflectance is a flat surface's at normal incidence, and the colour is that of its mirror reflection in daylight. They and ε are means over polarisations. The film is free-standing and has that mean ε, and the sunlight is AM1.5G. The sphere is far smaller than the wavelength, and a value for a range is a mean over photon energy.", "The lowest plasmon is taken as the first energy at which ε₁ rises through zero with an ε₂ under 2, or under 5 if that zero is sharp. The strongest peak of energy loss can lie far higher. Over 8 eV ε₁ often grazes zero, so the plasmon can be many eV wide, and another zero could have counted. Its energy hasn't been tested against measurement."], "structure": {"cell": {"a": 3.932, "c": 11.508}, "sites": [["Zr", "1a", 0, 0, 0], ["Pd", "1c", 0.5, 0.5, 0], ["Pd", "2e", 0, 0.5, 0.5], ["Pd", "2h", 0.5, 0.5, 0.3368], ["Pd", "4i", 0, 0.5, 0.1735], ["Cu", "2g", 0, 0, 0.3413]], "relaxed_in": "r²SCAN", "starting_structure": "a calculated one from the Alexandria database"}, "values": {"unscreened_plasma_energy_of_free_electrons_eV": 3.73, "least_unscreened_plasma_energy_over_polarisations_eV": 3.58, "polarisation_of_plasmon_and_onset": "none, as they are those of the mean ε", "lowest_plasmon_eV": 8.5, "interband_onset_eV": null, "reflectance_percent": {"450 nm": 57, "550 nm": 59, "633 nm": 59, "650 nm": 61}, "permittivity_at_633_nm": {"ε1": -5.2, "ε2": 20}, "interband_ε2": {"0.5 eV": 126, "0.75 eV": 68, "1 eV": 45, "1.25 eV": 35, "1.5 eV": 29, "2 eV": 20, "3 eV": 13, "5 eV": 7.2}, "plasmonic_quality_−ε1/ε2_at_633_nm": 0.26, "colour_CIELAB": {"L*": 81, "a*": -2, "b*": 1, "C*": 2}, "sunlight_absorbed_by_an_opaque_piece_percent": 35, "daylight_through_a_10_nm_film_percent": 20, "width_of_hyperbolic_range_eV": 0.0, "absorption_of_a_small_sphere_in_water_um2_per_um3": {"400 to 700 nm": 16, "700 to 1350 nm": 4.3}, "mean_interband_ε2_from_800_to_2500_nm": 54}, "ground_state": {"method": "r²SCAN", "program": "dft", "energy_above_hull_meV_per_atom": 39, "magnetic_order": "none"}, "notes_on_the_results": {"notes": ["The free electrons' plasma energy is 3.73 eV (3.8 across c and 3.6 along c). With the transitions between bands, the lowest plasmon lies at 8.50 eV, where the mean ε₁ rises through zero and ε₂, with the free electrons' part, is 1.9.", "The mean ε₂ of the transitions between bands is already over 1 at 0.3 eV, the lowest energy that is looked at, so no onset is given. A clear window, in which it stays under 1 just above the plasmon, is looked for only where the plasmon lies under 5 eV.", "At 633 nm, depending on the polarisation, it reflects 60% across c and 58% along c, a contrast of 2 points.", "The absorption of a small sphere of it in water has no strong, clear peak between 0.5 and 5 eV, but rises to 75 μm² per μm³ by 5 eV. The sphere's plasmon needs ε₁ near −3.5 and a small ε₂."]}, "run_times": {"this_property": ["r²SCAN single point with independent-particle optics (12 atoms, 324 k-points, 162-point k-mesh for the optics, 212 bands, k·p interpolation between the k-points): 5.2 min on 4 vCPUs (Intel Xeon)."]}}